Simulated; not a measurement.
{"formula": "LiTl2MnBr6", "space_group": "P2_1/c", "property": "magnetic ground state among collinear orders", "method": {"name": "r²SCAN+U+rVV10 (U = 1.7 eV on Mn)", "program": "dft", "known_error": "On oxides and halides with a U in our tests, it told rightly whether a magnet has a net moment or is an antiferromagnet in 158 of 184, missed measured ordered moments by 0.3 μB on average, and gave an order to 10 of 11 that really have none. Its competing phases and elements may have used any of our builds. Put on one zero, their energies agreed within 0.13 meV per atom in nine of ten, but about one magnetic run in fifty ended in another state."}, "notes": ["The moments are spins alone, and a site's is that within a sphere whose radius is about 0.4 of its atom's shortest bond.", "A label such as Br1 counts that element's sites, in the structure's order.", "The values with spin–orbit coupling rest on a further run, with no atom moved and the spins started along c. All the others leave it out.", "In our tests on five chlorides and bromides, the gap in r²SCAN with a U was up to 1.5 eV too narrow."], "caution": "Some of these results are doubtful; see the notes after them.", "structure": {"cell": {"a": 7.07, "b": 7.535, "c": 12.604, "beta": 123.44}, "sites": [["Li", "2a", 0, 0, 0], ["Tl", "4e", 0.2296, 0.0676, 0.7572], ["Mn", "2d", 0.5, 0, 0.5], ["Br", "4e", 0.1786, 0.1847, 0.4696], ["Br", "4e", 0.2657, 0.6959, 0.4767], ["Br", "4e", 0.3228, 0.5105, 0.764]], "relaxed_in": "r²SCAN+U+rVV10 (U = 1.7 eV on Mn)", "starting_structure": "a calculated one from the Open Quantum Materials Database"}, "values": {"magnetic_order": "ferromagnetic", "kind_of_order_is_decided_in_this_method": true, "net_moment_μB_per_formula_unit": 4.0, "magnetisation_T": 0.17, "site_moments_μB": {"Mn": 4.09, "Br1": -0.07, "Br3": -0.06}, "with_spin_orbit": {"sizes_of_spin_moments_μB": {"Mn": 4.09}, "net_spin_moment_μB_per_formula_unit": 4.02}, "without_it_on_the_same_k_points": {"sizes_of_spin_moments_μB": {"Mn": 4.09}, "net_spin_moment_μB_per_formula_unit": 4.0}, "list_of_orders": [{"order": "parallel spins", "energy_meV_per_magnetic_atom": 0}, {"order": "spins opposed in half of the Mn–Mn pairs at 7.07 Å and half at 7.34 Å", "energy_meV_per_magnetic_atom": 3.3}, {"order": "spins opposed in all of the Mn–Mn pairs at 7.07 Å and all at 7.34 Å", "energy_meV_per_magnetic_atom": 5.3}, {"order": "spins opposed in none of the Mn–Mn pairs at 7.07 Å and half at 7.34 Å", "energy_meV_per_magnetic_atom": 7.7}]}, "ground_state": {"method": "r²SCAN+U+rVV10", "program": "dft", "energy_above_hull_meV_per_atom": 64}, "notes_on_the_results": {"notes": ["By their coarse meshes of k-points, the list's energies can be several meV off.", "This is the lowest state found from seven collinear starts. The list's distances and energies, per Mn, are from rougher runs with fewer k-points, on the structure relaxed from parallel spins. With the two compared states relaxed and with the full k-points, the best other state of short period (spins opposed in all of the pairs at 7.07 Å and all at 7.34 Å) lies 5.0 meV per Mn higher. An order that turns over less often, as with two layers up and two down, or unevenly, as with one spin in four, lies closer to parallel spins, at +2.7 meV per Mn with the full k-points, but isn't counted as the best other state. The list leaves out further states, from +8.4 up.", "The electrons with a U may settle in several states, and this is the lowest that a search found in this cell."]}}